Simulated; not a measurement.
{"formula": "ZrPd5Ga2", "space_group": "I4/mmm", "property": "electric field gradients and quadrupole couplings", "method": {"name": "r²SCAN", "program": "our DFT code", "known_error": "In our tests on 74 crystals, 83 quadrupole couplings of various elements lay typically 10% from the measured ones, and within 25% four times in five, though small ones can be far off."}, "notes": ["The gradients are for atoms at rest. Vzz is the tensor's principal value of largest size. A coupling is the size of eQVzz/h, for the isotope's tabulated quadrupole moment Q (Stone, IAEA, INDC(NDS)-0833, 2021). A site's number counts its element's sites in the structure's order."], "caution": "Some of these results are doubtful; see the notes after them.", "structure": {"cell": {"a": 4.057, "c": 14.79}, "sites": [["Zr", "2a", 0, 0, 0], ["Pd", "2b", 0, 0, 0.5], ["Pd", "8g", 0, 0.5, 0.1356], ["Ga", "4e", 0, 0, 0.2543]], "relaxed_in": "r²SCAN", "starting_structure": "a calculated one, made by putting other elements into a structure from the Materials Project or the Crystallography Open Database and relaxing it with the learned potential PET-OMat"}, "values": {"sites": {"Zr": {"Vzz_1e21_V_per_m2": -1.14, "asymmetry": 0.0, "isotope": "91Zr", "quadrupole_coupling_size_MHz": 4.84, "highest_NQR_line_MHz": 1.45}, "Pd1": {"Vzz_1e21_V_per_m2": -9.37, "asymmetry": 0.0, "isotope": "105Pd", "quadrupole_coupling_size_MHz": 150, "highest_NQR_line_MHz": 44.9}, "Pd2": {"Vzz_1e21_V_per_m2": -3.63, "asymmetry": 0.47, "isotope": "105Pd", "quadrupole_coupling_size_MHz": 57.9, "highest_NQR_line_MHz": 16.7}, "Ga": {"Vzz_1e21_V_per_m2": -3.36, "asymmetry": 0.0, "Vzz_axis": "along c", "isotope": "69Ga", "quadrupole_coupling_size_MHz": 13.9, "highest_NQR_line_MHz": 6.94}}}, "ground_state": {"method": "r²SCAN", "program": "our DFT code", "energy_above_hull_meV_per_atom": 24, "magnetic_order": "none"}, "notes_on_the_results": {"notes": ["By Löwdin's projections, Ga's p orbital along the axis of Vzz holds 0.88 electrons, and the two across it 0.73 each on average. These counts move charge from anions to cations, so they compare only between sites with like neighbours, and to about 0.03 electron. In our tests an imbalance of under 0.2 electron followed the gradient poorly.", "The gradient at Pd1 and Pd2 is what is left of large parts that cancel. In our repeats of gradients over 0.3 × 10²¹ V/m² that passed our other checks, our DFT code's and VASP's sizes differed by over a quarter at 3 of 36 sites of Pd and 12 of 55 of Pt.", "At Zr, Pd1 and Pd2, a coarser mesh of k-points may change the gradient by up to a quarter, or by 0.04 × 10²¹ V/m² where it is small."]}, "run_times": {"this_property": ["Our DFT code, r²SCAN single point with electric field gradients (8 atoms, 3,200 k-points): 12 s on 16 vCPUs (AMD EPYC).", "Our DFT code, r²SCAN single point with electric field gradients (8 atoms, 1,728 k-points): 32 s on 4 vCPUs (AMD EPYC).", "Our DFT code, r²SCAN single point (8 atoms, 800 k-points): 22 s on 4 vCPUs (AMD EPYC).", "Together these used 6.8 vCPU-minutes."]}}